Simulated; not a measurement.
{"formula": "Y6RhGa2", "space_group": "P-62m", "property": "relaxed structure and formation energy", "method": {"name": "r²SCAN", "program": "dft", "known_error": "On alloys and other crystals with few anions or none in our tests, it missed measured formation enthalpies by 0.05 eV per atom and volumes by 1.5% on average. Its competing phases and elements may have used any of our builds. Put on one zero, their energies agreed within 0.13 meV per atom in nine of ten, but about one magnetic run in fifty ended in another state."}, "notes": ["A learned potential took the relaxation's first steps, and DFT finished it. No distortion of lower symmetry was looked for, except any that an order of spins or orbitals brings, so the crystal may be unstable against one.", "The hull is built from a list of measured and predicted phases of these elements, in the same method. Most of those were relaxed by a learned potential and then loosely by DFT, which in a few left the potential's cell as it was.", "In our tests the cohesive energies of 22 transition metals missed by 0.4 eV per atom on average, and a compound carries its elements' errors in proportion.", "The states at the Fermi level are averaged over about 0.1 eV.", "A label such as Y1 counts that element's sites, in the structure's order.", "The formation energy is relative to hcp Y (ferromagnetic in r²SCAN, unlike the real metal; the moments lower that metal by about 40 meV per Y atom), fcc Rh and α-Ga.", "Our list of phases has no other structure of this formula, so none was compared."], "values": {"formation_energy_eV_per_atom": -0.539, "energy_above_hull_meV_per_atom": 55, "cohesive_energy_eV_per_atom": 4.52, "band_gap_eV": 0.0, "states_at_fermi_level_per_eV_per_atom": 0.41, "unenhanced_sommerfeld_coefficient_mJ_per_K2_per_mol_of_atoms": 0.97, "density_g_per_cm3": 5.57, "volume_Å3_per_atom": 25.69, "magnetic_order": "none", "dimensions_of_bonding": 3, "is_polar": false, "nearest_neighbours_Å": {"Y–Ga": 2.95, "Y–Rh": 2.96}, "neighbours": {"Y1": "1 Rh at 3.20 Å, 4 Ga at 3.22 Å and 6 Y (2 at 3.41 and 4 at 3.57 Å)", "Y2": "2 Ga at 2.95 Å, 2 Rh at 2.96 Å and 8 Y (2 at 3.39, 2 at 3.41 and 4 at 3.57 Å)", "Rh": "9 Y (6 at 2.96 and 3 at 3.20 Å) [tricapped trigonal prism]", "Ga": "9 Y (3 at 2.95 and 6 at 3.22 Å) [tricapped trigonal prism]"}, "lowest_mixture_of_other_formulas": [{"formula": "Y3Ga2", "space_group": "I4/mcm", "share_of_atoms": 0.556, "formation_energy_eV_per_atom": -0.653, "structure_is_from": "the Materials Project"}, {"formula": "Y3Rh", "space_group": "Pnma", "share_of_atoms": 0.444, "formation_energy_eV_per_atom": -0.52, "structure_is_from": "the Materials Project"}], "energy_above_that_mixture_meV_per_atom": 55}, "structure": {"cell": {"a": 7.756, "c": 4.438}, "sites": [["Y", "3f", 0.4129, 0, 0], ["Y", "3g", 0.7476, 0, 0.5], ["Rh", "1a", 0, 0, 0], ["Ga", "2d", "1/3", "2/3", 0.5]], "relaxed_in": "r²SCAN", "before_relaxation": {"source": "a calculated one from the Alexandria database", "space_group": "P-62m", "cell": {"a": 7.79, "c": 4.43}, "sites": [["Y", "3f", 0.4107, 0, 0], ["Y", "3g", 0.7473, 0, 0.5], ["Rh", "1a", 0, 0, 0], ["Ga", "2d", "1/3", "2/3", 0.5]]}}, "notes_on_the_results": {"notes": ["No lower state came from starting with parallel spins."]}, "run_times": {"relaxation_and_ground_state": ["The learned potential PET-MAD, first guess at the structure, which DFT may not use (9 atoms): 14 s on 4 vCPUs (AMD EPYC).", "r²SCAN single point, 5 runs (9 atoms): from 14 s (200 k-points, light settings) to 32 s (200 k-points, spin-polarised, light settings) on 4 vCPUs (AMD EPYC), summing to 2.0 min.", "r²SCAN relaxation (9 atoms, 225 k-points, 5 steps): 24 s on 4 vCPUs (AMD EPYC).", "r²SCAN single point with band energies (9 atoms, 225 k-points, bands at 116 k-points): 13 s on 16 vCPUs (AMD EPYC).", "Together these used 14 vCPU-minutes."]}}